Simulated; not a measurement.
{"formula": "Mn2WGe", "space_group": "Pmmm", "property": "altermagnetism and spin splitting", "method": {"name": "r²SCAN", "program": "dft", "known_error": "Its classing of a given order agreed with a second analysis for all 137 antiferromagnets in our tests, so it is as sure as the calculated order and structure."}, "notes": ["These values belong to the calculated collinear order, which may well not be the real one, and another order would have others.", "In the calculated order, spins are opposed in all of the Mn–Mn pairs at 2.65 Å and in none at 2.77 Å. The real crystal's pattern can be another.", "The values leave out spin–orbit coupling.", "The remaining notes are on the crystal's structure and ground state.", "r²SCAN can give a metal moments that are too large, or that the real one lacks, and can choose the wrong order."], "caution": "The crystal's structure or ground state is in some doubt; see the notes after the results.", "structure": {"cell": {"a": 3.1, "b": 3.318, "c": 5.418}, "sites": [["Mn", "2q", 0, 0, 0.2558], ["W", "1f", 0.5, 0.5, 0], ["Ge", "1h", 0.5, 0.5, 0.5]], "relaxed_in": "r²SCAN", "starting_structure": "a calculated one from the Alexandria database"}, "values": {"is_altermagnet": false, "largest_spin_moment_within_a_sphere_μB": 2.96}, "ground_state": {"method": "r²SCAN", "program": "dft", "energy_above_hull_meV_per_atom": 199, "magnetic_order": "antiferromagnetic"}, "notes_on_the_results": {"notes": ["It isn't an altermagnet, since a translation takes one spin's atoms to the other's, which makes the two spins' bands the same at every k-point. None of the orders that were searched is one.", "The remaining notes are on the crystal's structure and ground state.", "The crystal's relaxation began in space group P4/mmm with 4 atoms in the primitive cell, and didn't keep that symmetry.", "Against the structure on which the magnetic orders were first compared, the lowest one's relaxation strains the crystal by up to 4.7% and shifts atoms by up to 0.04 Å."]}}